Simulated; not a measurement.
{"formula": "Re3B", "space_group": "Cmcm", "property": "relaxed structure and ground state", "method": {"name": "PBEsol", "program": "dft", "in_general": "The crystal is relaxed with density functional theory in a plane-wave PAW code, using PBEsol, a GGA functional, with spin. DFT starts from a learned potential's guess (PET-MAD or PET-OMat) where that lies near the starting structure, and from the starting structure too where the guess goes far. A few collinear magnetic orders are tried wherever a moment survives, and the relaxation keeps the starting symmetry unless such an order lowers it. All this is at 0 K, for perfectly ordered crystals, without zero-point energy, spin–orbit coupling, a Hubbard U or long-range dispersion forces.", "caveats": ["This is the usual orthorhombic Re₃B. A monoclinic form has been made under high pressure, of which we have no coordinates."]}, "structure": {"cell": {"a": 2.881, "b": 9.329, "c": 7.268}, "sites": [["Re", "4c", 0, 0.0753, 0.25], ["Re", "8f", 0, 0.3668, 0.0646], ["B", "4c", 0, 0.7544, 0.25]], "relaxed_in": "PBEsol", "starting_structure": "a measured one from the Crystallography Open Database", "before_relaxation": {"space_group": "Cmcm", "cell": {"a": 2.89, "b": 9.313, "c": 7.258}, "sites": [["Re", "4c", 0, 0.0738, 0.25], ["Re", "8f", 0, 0.3655, 0.062], ["B", "4c", 0, 0.756, 0.25]]}}, "values": {"volume_Å3_per_atom": 12.21, "density_g_per_cm3": 19.36, "formation_energy_eV_per_atom": -0.228, "band_gap_eV": 0.0, "magnetic_order": "none"}, "measured": ["Measured at an unlisted temperature: a = 2.890 Å, b = 9.313 Å and c = 7.258 Å (Acta Chemica Scandinavica, 1960; COD 1511311). The relaxed volume is the same. In the measured cell, the relaxed fractional coordinates put every atom within 0.03 Å of its measured place."], "notes_on_the_results": {"notes": ["Relaxed Re₃B: space group Cmcm, 8 atoms in the primitive cell, 12.21 Å³ per atom, 19.36 g/cm³", "Neighbours: Re1 has 2 B at 2.21 Å (82° apart) and 12 Re at 2.76 to 3.03 Å. Re2 has 3 B (2 at 2.23 and 1 at 2.55 Å, the nearest two 80° apart) and 11 Re at 2.66 to 3.03 Å. B has 8 Re (2 at 2.21, 4 at 2.23 and 2 at 2.55 Å).", "Formation energy: −0.228 eV per atom, from hcp Re (space group P6_3/mmc) and α-rhombohedral B (space group R-3m).", "Magnetism: no moments. No lower state came from starting with parallel spins.", "Band gap (PBEsol): none, so it is a metal. The density of states at the Fermi level, averaged over about 0.1 eV, is 0.56 per eV per atom."]}, "run_times": {"this_calculation": ["PBEsol single point, 5 runs (8 atoms): from 7 s (320 k-points, light settings) to 15 s (960 k-points) on 4 vCPUs, summing to 54 s.", "PBEsol relaxation (8 atoms, 432 k-points, 6 steps): 18 s on 4 vCPUs (Intel Xeon).", "PBEsol relaxation (8 atoms, 960 k-points, 5 steps): 7 s on 16 vCPUs (AMD EPYC).", "PBEsol single point with band energies (8 atoms, 432 k-points, bands at 396 k-points): 17 s on 4 vCPUs (Intel Xeon).", "Together these used 7.8 vCPU-minutes."]}}